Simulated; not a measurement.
{"series": "A molecule breaks one of a surface atom's bonds (the proton's relay: none; the surface: α-cristobalite SiO₂(101) with 4.9 single silanols per nm²; the site: 1; the bond: to *O (a back bond); the atom's end groups: F; the atom's bonds to the solid: 3; the reacting element: Sn)", "what_changes": "the etchant", "about": "These values are gathered from the members' own records, and the series may have further members that aren't given here. A pair of members is compared in the methods that have both. The methods disagree on it if two put it in opposite orders, each by more than any stated margin, and it's otherwise too close to tell if one is within that margin. Signs are counted likewise. A percentage is null where the mean size is within the margin. Agreement between methods doesn't show that they're right.", "quantities": [{"quantity": "the barrier from the lowest earlier minimum on the surface to the saddle, in eV", "methods_and_checks": ["Plane-wave PAW DFT on slabs in VASP 6.6.1, with no zero-point terms. A learned potential proposed the structures, r²SCAN+rVV10 converged them, and any other method is a single point on those. Where 17 saddles from the same search were set against experiments, mostly for small molecules on silicon and metals, r²SCAN+rVV10's energy from the gas was off by 0.38 eV on average (70% of their mean size), and too low in 16. Against seven measured activation energies of eliminations from silanes, halodisilanes and germanes in the gas, r²SCAN+rVV10 with zero-point terms was off by 0.18 eV on average (8%), and missed our mark on the changes between like reactions (0.28 eV off, or about 100% of their mean size). On those molecules ωB97M-V (7%) and CCSD(T) (5%) met our marks. The highest step of one atom's removal didn't predict the measured activation energies of eight whole etches of Si and SiO₂, and missed our mark. Three of those, all by halogens or their atoms, had a stage for which no path to a stable product was found, and the other five were off by 0.8 eV on average (about 80%). These checks, and any counts of repeated searches, are from calculations in our DFT code, another code. The quickest 26 of 28 steps that were searched afresh in both codes had the same sort of outcome, though in one a search found only a part of the path. Their r²SCAN+rVV10 barriers and other energies differed by a mean 0.018 eV (under 2%), and by at most 0.05 eV but for two reaction energies (0.13 and 0.28 eV), whose searches probably found different products. The other 2 weren't compared. RPBE has no dispersion term, so can put a state that dispersion binds, as it does a large adsorbed molecule, far too high. The methods' agreement is therefore also counted without it. A value “on a cluster” is a hybrid's on the slab, corrected to the named method on a cluster that is cut from it, and so isn't independent of that hybrid's."], "members": [{"member": "HCl", "note": "The bond may stay as a dative one, so this is an addition across it.", "r²SCAN+rVV10": 0.22, "CCSD(T) on a cluster": 0.44, "HSE06-D3(BJ)": 0.31, "rev-vdW-DF2": 0.24, "RPBE": 0.33, "ωB97M-V on a cluster": 0.38}, {"member": "HF", "note": "The bond may stay as a dative one, so this is an addition across it.", "r²SCAN+rVV10": 0.3, "CCSD(T) on a cluster": 0.27, "HSE06-D3(BJ)": 0.26, "rev-vdW-DF2": 0.28, "RPBE": 0.17, "ωB97M-V on a cluster": 0.29}, {"member": "H₂O", "note": "The bond may stay as a dative one, so this is an addition across it.", "r²SCAN+rVV10": 0.67, "CCSD(T) on a cluster": 0.81, "HSE06-D3(BJ)": 0.69, "rev-vdW-DF2": 0.61, "RPBE": 0.59, "ωB97M-V on a cluster": 0.79}], "agreement": {"margin": 0.03, "all methods but CCSD(T) on a cluster and RPBE and ωB97M-V on a cluster": {"on_each_member's_sign": {"agree": 3, "disagree": 0}, "on_each_pair's_order": {"agree": 2, "disagree": 1}}, "all methods": {"on_each_member's_sign": {"agree": 3, "disagree": 0}, "on_each_pair's_order": {"agree": 2, "disagree": 1}}, "HSE06-D3(BJ) against r²SCAN+rVV10": {"on_each_member's_sign": {"agree": 3, "disagree": 0}, "on_each_pair's_order": {"agree": 2, "disagree": 1}, "mean_difference": 0.0233, "mean_absolute_difference_as_percent_of_the_mean_size": 12.6, "mean_absolute_difference_in_changes_between_members_as_percent_of_their_mean_size": 28.9}, "rev-vdW-DF2 against r²SCAN+rVV10": {"on_each_member's_sign": {"agree": 3, "disagree": 0}, "on_each_pair's_order": {"agree": 3, "disagree": 0}, "mean_difference": -0.02, "mean_absolute_difference_as_percent_of_the_mean_size": 8.4, "mean_absolute_difference_in_changes_between_members_as_percent_of_their_mean_size": 17.8}, "CCSD(T) on a cluster against r²SCAN+rVV10": {"on_each_member's_sign": {"agree": 3, "disagree": 0}, "on_each_pair's_order": {"agree": 2, "disagree": 1}, "mean_difference": 0.11, "mean_absolute_difference_as_percent_of_the_mean_size": 32.8, "mean_absolute_difference_in_changes_between_members_as_percent_of_their_mean_size": 55.6}, "RPBE against r²SCAN+rVV10": {"on_each_member's_sign": {"agree": 3, "disagree": 0}, "on_each_pair's_order": {"agree": 2, "disagree": 1}, "mean_difference": -0.0333, "mean_absolute_difference_as_percent_of_the_mean_size": 26.9, "mean_absolute_difference_in_changes_between_members_as_percent_of_their_mean_size": 53.3}, "ωB97M-V on a cluster against r²SCAN+rVV10": {"on_each_member's_sign": {"agree": 3, "disagree": 0}, "on_each_pair's_order": {"agree": 2, "disagree": 1}, "mean_difference": 0.09, "mean_absolute_difference_as_percent_of_the_mean_size": 24.4, "mean_absolute_difference_in_changes_between_members_as_percent_of_their_mean_size": 37.8}}}, {"quantity": "the largest rise on the whole way from the reactants to the products, any desorption included, in eV", "methods_and_checks": ["Plane-wave PAW DFT on slabs in VASP 6.6.1, with no zero-point terms. A learned potential proposed the structures, r²SCAN+rVV10 converged them, and any other method is a single point on those. Where 17 saddles from the same search were set against experiments, mostly for small molecules on silicon and metals, r²SCAN+rVV10's energy from the gas was off by 0.38 eV on average (70% of their mean size), and too low in 16. Against seven measured activation energies of eliminations from silanes, halodisilanes and germanes in the gas, r²SCAN+rVV10 with zero-point terms was off by 0.18 eV on average (8%), and missed our mark on the changes between like reactions (0.28 eV off, or about 100% of their mean size). On those molecules ωB97M-V (7%) and CCSD(T) (5%) met our marks. The highest step of one atom's removal didn't predict the measured activation energies of eight whole etches of Si and SiO₂, and missed our mark. Three of those, all by halogens or their atoms, had a stage for which no path to a stable product was found, and the other five were off by 0.8 eV on average (about 80%). These checks, and any counts of repeated searches, are from calculations in our DFT code, another code. The quickest 26 of 28 steps that were searched afresh in both codes had the same sort of outcome, though in one a search found only a part of the path. Their r²SCAN+rVV10 barriers and other energies differed by a mean 0.018 eV (under 2%), and by at most 0.05 eV but for two reaction energies (0.13 and 0.28 eV), whose searches probably found different products. The other 2 weren't compared. RPBE has no dispersion term, so can put a state that dispersion binds, as it does a large adsorbed molecule, far too high. The methods' agreement is therefore also counted without it. A value “on a cluster” is a hybrid's on the slab, corrected to the named method on a cluster that is cut from it, and so isn't independent of that hybrid's."], "members": [{"member": "HCl", "note": "The bond may stay as a dative one, so this is an addition across it.", "r²SCAN+rVV10": 0.22, "CCSD(T) on a cluster": 0.44, "HSE06-D3(BJ)": 0.31, "rev-vdW-DF2": 0.24, "RPBE": 0.33, "ωB97M-V on a cluster": 0.38}, {"member": "HF", "note": "The bond may stay as a dative one, so this is an addition across it.", "r²SCAN+rVV10": 0.3, "CCSD(T) on a cluster": 0.27, "HSE06-D3(BJ)": 0.26, "rev-vdW-DF2": 0.28, "RPBE": 0.17, "ωB97M-V on a cluster": 0.29}, {"member": "H₂O", "note": "The bond may stay as a dative one, so this is an addition across it.", "r²SCAN+rVV10": 0.67, "CCSD(T) on a cluster": 0.81, "HSE06-D3(BJ)": 0.69, "rev-vdW-DF2": 0.61, "RPBE": 0.59, "ωB97M-V on a cluster": 0.79}], "agreement": {"margin": 0.03, "all methods but CCSD(T) on a cluster and RPBE and ωB97M-V on a cluster": {"on_each_member's_sign": {"agree": 3, "disagree": 0}, "on_each_pair's_order": {"agree": 2, "disagree": 1}}, "all methods": {"on_each_member's_sign": {"agree": 3, "disagree": 0}, "on_each_pair's_order": {"agree": 2, "disagree": 1}}, "HSE06-D3(BJ) against r²SCAN+rVV10": {"on_each_member's_sign": {"agree": 3, "disagree": 0}, "on_each_pair's_order": {"agree": 2, "disagree": 1}, "mean_difference": 0.0233, "mean_absolute_difference_as_percent_of_the_mean_size": 12.6, "mean_absolute_difference_in_changes_between_members_as_percent_of_their_mean_size": 28.9}, "rev-vdW-DF2 against r²SCAN+rVV10": {"on_each_member's_sign": {"agree": 3, "disagree": 0}, "on_each_pair's_order": {"agree": 3, "disagree": 0}, "mean_difference": -0.02, "mean_absolute_difference_as_percent_of_the_mean_size": 8.4, "mean_absolute_difference_in_changes_between_members_as_percent_of_their_mean_size": 17.8}, "CCSD(T) on a cluster against r²SCAN+rVV10": {"on_each_member's_sign": {"agree": 3, "disagree": 0}, "on_each_pair's_order": {"agree": 2, "disagree": 1}, "mean_difference": 0.11, "mean_absolute_difference_as_percent_of_the_mean_size": 32.8, "mean_absolute_difference_in_changes_between_members_as_percent_of_their_mean_size": 55.6}, "RPBE against r²SCAN+rVV10": {"on_each_member's_sign": {"agree": 3, "disagree": 0}, "on_each_pair's_order": {"agree": 2, "disagree": 1}, "mean_difference": -0.0333, "mean_absolute_difference_as_percent_of_the_mean_size": 26.9, "mean_absolute_difference_in_changes_between_members_as_percent_of_their_mean_size": 53.3}, "ωB97M-V on a cluster against r²SCAN+rVV10": {"on_each_member's_sign": {"agree": 3, "disagree": 0}, "on_each_pair's_order": {"agree": 2, "disagree": 1}, "mean_difference": 0.09, "mean_absolute_difference_as_percent_of_the_mean_size": 24.4, "mean_absolute_difference_in_changes_between_members_as_percent_of_their_mean_size": 37.8}}}, {"quantity": "the saddle's energy from the gas, in eV", "methods_and_checks": ["Plane-wave PAW DFT on slabs in VASP 6.6.1, with no zero-point terms. A learned potential proposed the structures, r²SCAN+rVV10 converged them, and any other method is a single point on those. Where 17 saddles from the same search were set against experiments, mostly for small molecules on silicon and metals, r²SCAN+rVV10's energy from the gas was off by 0.38 eV on average (70% of their mean size), and too low in 16. Against seven measured activation energies of eliminations from silanes, halodisilanes and germanes in the gas, r²SCAN+rVV10 with zero-point terms was off by 0.18 eV on average (8%), and missed our mark on the changes between like reactions (0.28 eV off, or about 100% of their mean size). On those molecules ωB97M-V (7%) and CCSD(T) (5%) met our marks. The highest step of one atom's removal didn't predict the measured activation energies of eight whole etches of Si and SiO₂, and missed our mark. Three of those, all by halogens or their atoms, had a stage for which no path to a stable product was found, and the other five were off by 0.8 eV on average (about 80%). These checks, and any counts of repeated searches, are from calculations in our DFT code, another code. The quickest 26 of 28 steps that were searched afresh in both codes had the same sort of outcome, though in one a search found only a part of the path. Their r²SCAN+rVV10 barriers and other energies differed by a mean 0.018 eV (under 2%), and by at most 0.05 eV but for two reaction energies (0.13 and 0.28 eV), whose searches probably found different products. The other 2 weren't compared. RPBE has no dispersion term, so can put a state that dispersion binds, as it does a large adsorbed molecule, far too high. The methods' agreement is therefore also counted without it. A value “on a cluster” is a hybrid's on the slab, corrected to the named method on a cluster that is cut from it, and so isn't independent of that hybrid's."], "members": [{"member": "HCl", "note": "The bond may stay as a dative one, so this is an addition across it.", "r²SCAN+rVV10": -0.28, "CCSD(T) on a cluster": -0.03, "HSE06-D3(BJ)": -0.18, "rev-vdW-DF2": -0.23, "RPBE": 0.19, "ωB97M-V on a cluster": -0.1}, {"member": "HF", "note": "The bond may stay as a dative one, so this is an addition across it.", "r²SCAN+rVV10": -0.4, "CCSD(T) on a cluster": -0.11, "HSE06-D3(BJ)": -0.21, "rev-vdW-DF2": -0.29, "RPBE": 0.05, "ωB97M-V on a cluster": -0.2}, {"member": "H₂O", "note": "The bond may stay as a dative one, so this is an addition across it.", "r²SCAN+rVV10": -0.38, "CCSD(T) on a cluster": -0.06, "HSE06-D3(BJ)": -0.18, "rev-vdW-DF2": -0.26, "RPBE": 0.25, "ωB97M-V on a cluster": -0.14}], "agreement": {"margin": 0.03, "all methods but CCSD(T) on a cluster and RPBE and ωB97M-V on a cluster": {"on_each_member's_sign": {"agree": 3, "disagree": 0}, "on_each_pair's_order": {"agree": 0, "disagree": 0, "too_close_to_tell": 3}}, "all methods": {"on_each_member's_sign": {"agree": 0, "disagree": 3}, "on_each_pair's_order": {"agree": 0, "disagree": 1, "too_close_to_tell": 2}}, "HSE06-D3(BJ) against r²SCAN+rVV10": {"on_each_member's_sign": {"agree": 3, "disagree": 0}, "on_each_pair's_order": {"agree": 0, "disagree": 0, "too_close_to_tell": 3}, "mean_difference": 0.163, "mean_absolute_difference_as_percent_of_the_mean_size": 46.2, "mean_absolute_difference_in_changes_between_members_as_percent_of_their_mean_size": 83.3}, "rev-vdW-DF2 against r²SCAN+rVV10": {"on_each_member's_sign": {"agree": 3, "disagree": 0}, "on_each_pair's_order": {"agree": 1, "disagree": 0, "too_close_to_tell": 2}, "mean_difference": 0.0933, "mean_absolute_difference_as_percent_of_the_mean_size": 26.4, "mean_absolute_difference_in_changes_between_members_as_percent_of_their_mean_size": 58.3}, "CCSD(T) on a cluster against r²SCAN+rVV10": {"on_each_member's_sign": {"agree": 2, "disagree": 0, "too_close_to_tell": 1}, "on_each_pair's_order": {"agree": 1, "disagree": 0, "too_close_to_tell": 2}, "mean_difference": 0.287, "mean_absolute_difference_as_percent_of_the_mean_size": 81.1, "mean_absolute_difference_in_changes_between_members_as_percent_of_their_mean_size": 58.3}, "RPBE against r²SCAN+rVV10": {"on_each_member's_sign": {"agree": 0, "disagree": 3}, "on_each_pair's_order": {"agree": 1, "disagree": 1, "too_close_to_tell": 1}, "mean_difference": 0.517, "mean_absolute_difference_as_percent_of_the_mean_size": 146.2, "mean_absolute_difference_in_changes_between_members_as_percent_of_their_mean_size": 150.0}, "ωB97M-V on a cluster against r²SCAN+rVV10": {"on_each_member's_sign": {"agree": 3, "disagree": 0}, "on_each_pair's_order": {"agree": 2, "disagree": 0, "too_close_to_tell": 1}, "mean_difference": 0.207, "mean_absolute_difference_as_percent_of_the_mean_size": 58.5, "mean_absolute_difference_in_changes_between_members_as_percent_of_their_mean_size": 50.0}}}, {"quantity": "the adsorption energy, in eV", "methods_and_checks": ["Plane-wave PAW DFT on slabs in VASP 6.6.1, with no zero-point terms. A learned potential proposed the structures, r²SCAN+rVV10 converged them, and any other method is a single point on those. Where 17 saddles from the same search were set against experiments, mostly for small molecules on silicon and metals, r²SCAN+rVV10's energy from the gas was off by 0.38 eV on average (70% of their mean size), and too low in 16. Against seven measured activation energies of eliminations from silanes, halodisilanes and germanes in the gas, r²SCAN+rVV10 with zero-point terms was off by 0.18 eV on average (8%), and missed our mark on the changes between like reactions (0.28 eV off, or about 100% of their mean size). On those molecules ωB97M-V (7%) and CCSD(T) (5%) met our marks. The highest step of one atom's removal didn't predict the measured activation energies of eight whole etches of Si and SiO₂, and missed our mark. Three of those, all by halogens or their atoms, had a stage for which no path to a stable product was found, and the other five were off by 0.8 eV on average (about 80%). These checks, and any counts of repeated searches, are from calculations in our DFT code, another code. The quickest 26 of 28 steps that were searched afresh in both codes had the same sort of outcome, though in one a search found only a part of the path. Their r²SCAN+rVV10 barriers and other energies differed by a mean 0.018 eV (under 2%), and by at most 0.05 eV but for two reaction energies (0.13 and 0.28 eV), whose searches probably found different products. The other 2 weren't compared. RPBE has no dispersion term, so can put a state that dispersion binds, as it does a large adsorbed molecule, far too high. The methods' agreement is therefore also counted without it. A value “on a cluster” is a hybrid's on the slab, corrected to the named method on a cluster that is cut from it, and so isn't independent of that hybrid's."], "members": [{"member": "HCl", "note": "The bond may stay as a dative one, so this is an addition across it.", "r²SCAN+rVV10": -0.5, "CCSD(T) on a cluster": -0.48, "HSE06-D3(BJ)": -0.49, "rev-vdW-DF2": -0.47, "RPBE": -0.13, "ωB97M-V on a cluster": -0.48}, {"member": "HF", "note": "The bond may stay as a dative one, so this is an addition across it.", "r²SCAN+rVV10": -0.7, "CCSD(T) on a cluster": -0.38, "HSE06-D3(BJ)": -0.47, "rev-vdW-DF2": -0.57, "RPBE": -0.11, "ωB97M-V on a cluster": -0.49}, {"member": "H₂O", "note": "The bond may stay as a dative one, so this is an addition across it.", "r²SCAN+rVV10": -1.05, "CCSD(T) on a cluster": -0.87, "HSE06-D3(BJ)": -0.87, "rev-vdW-DF2": -0.86, "RPBE": -0.33, "ωB97M-V on a cluster": -0.93}], "agreement": {"margin": 0.03, "all methods but CCSD(T) on a cluster and RPBE and ωB97M-V on a cluster": {"on_each_member's_sign": {"agree": 3, "disagree": 0}, "on_each_pair's_order": {"agree": 2, "disagree": 0, "too_close_to_tell": 1}}, "all methods": {"on_each_member's_sign": {"agree": 3, "disagree": 0}, "on_each_pair's_order": {"agree": 2, "disagree": 1}}, "HSE06-D3(BJ) against r²SCAN+rVV10": {"on_each_member's_sign": {"agree": 3, "disagree": 0}, "on_each_pair's_order": {"agree": 2, "disagree": 0, "too_close_to_tell": 1}, "mean_difference": 0.14, "mean_absolute_difference_as_percent_of_the_mean_size": 18.7, "mean_absolute_difference_in_changes_between_members_as_percent_of_their_mean_size": 40.0}, "rev-vdW-DF2 against r²SCAN+rVV10": {"on_each_member's_sign": {"agree": 3, "disagree": 0}, "on_each_pair's_order": {"agree": 3, "disagree": 0}, "mean_difference": 0.117, "mean_absolute_difference_as_percent_of_the_mean_size": 15.6, "mean_absolute_difference_in_changes_between_members_as_percent_of_their_mean_size": 29.1}, "CCSD(T) on a cluster against r²SCAN+rVV10": {"on_each_member's_sign": {"agree": 3, "disagree": 0}, "on_each_pair's_order": {"agree": 2, "disagree": 1}, "mean_difference": 0.173, "mean_absolute_difference_as_percent_of_the_mean_size": 23.1, "mean_absolute_difference_in_changes_between_members_as_percent_of_their_mean_size": 54.5}, "RPBE against r²SCAN+rVV10": {"on_each_member's_sign": {"agree": 3, "disagree": 0}, "on_each_pair's_order": {"agree": 2, "disagree": 0, "too_close_to_tell": 1}, "mean_difference": 0.56, "mean_absolute_difference_as_percent_of_the_mean_size": 74.7, "mean_absolute_difference_in_changes_between_members_as_percent_of_their_mean_size": 63.6}, "ωB97M-V on a cluster against r²SCAN+rVV10": {"on_each_member's_sign": {"agree": 3, "disagree": 0}, "on_each_pair's_order": {"agree": 2, "disagree": 0, "too_close_to_tell": 1}, "mean_difference": 0.117, "mean_absolute_difference_as_percent_of_the_mean_size": 15.6, "mean_absolute_difference_in_changes_between_members_as_percent_of_their_mean_size": 34.5}}}, {"quantity": "the reaction energy, in eV", "methods_and_checks": ["Plane-wave PAW DFT on slabs in VASP 6.6.1, with no zero-point terms. A learned potential proposed the structures, r²SCAN+rVV10 converged them, and any other method is a single point on those. Where 17 saddles from the same search were set against experiments, mostly for small molecules on silicon and metals, r²SCAN+rVV10's energy from the gas was off by 0.38 eV on average (70% of their mean size), and too low in 16. Against seven measured activation energies of eliminations from silanes, halodisilanes and germanes in the gas, r²SCAN+rVV10 with zero-point terms was off by 0.18 eV on average (8%), and missed our mark on the changes between like reactions (0.28 eV off, or about 100% of their mean size). On those molecules ωB97M-V (7%) and CCSD(T) (5%) met our marks. The highest step of one atom's removal didn't predict the measured activation energies of eight whole etches of Si and SiO₂, and missed our mark. Three of those, all by halogens or their atoms, had a stage for which no path to a stable product was found, and the other five were off by 0.8 eV on average (about 80%). These checks, and any counts of repeated searches, are from calculations in our DFT code, another code. The quickest 26 of 28 steps that were searched afresh in both codes had the same sort of outcome, though in one a search found only a part of the path. Their r²SCAN+rVV10 barriers and other energies differed by a mean 0.018 eV (under 2%), and by at most 0.05 eV but for two reaction energies (0.13 and 0.28 eV), whose searches probably found different products. The other 2 weren't compared. RPBE has no dispersion term, so can put a state that dispersion binds, as it does a large adsorbed molecule, far too high. The methods' agreement is therefore also counted without it. A value “on a cluster” is a hybrid's on the slab, corrected to the named method on a cluster that is cut from it, and so isn't independent of that hybrid's."], "members": [{"member": "HCl", "note": "The bond may stay as a dative one, so this is an addition across it. It's to the lowest product found, which is at another bond or site than the path. The path's own is -1.12 eV in r²SCAN+rVV10.", "r²SCAN+rVV10": -1.3, "HSE06-D3(BJ)": -1.2, "rev-vdW-DF2": -1.13, "RPBE": -0.71}, {"member": "HF", "note": "The bond may stay as a dative one, so this is an addition across it. It's to the lowest product found, which is at another bond or site than the path. The path's own is -0.91 eV in r²SCAN+rVV10. ", "r²SCAN+rVV10": -0.99, "HSE06-D3(BJ)": -0.79, "rev-vdW-DF2": -0.81, "RPBE": -0.47}, {"member": "H₂O", "note": "The bond may stay as a dative one, so this is an addition across it. It's to the lowest product found, which is at another bond or site than the path. The path's own is -0.72 eV in r²SCAN+rVV10.", "r²SCAN+rVV10": -0.77, "HSE06-D3(BJ)": -0.62, "rev-vdW-DF2": -0.63, "RPBE": -0.23}], "agreement": {"margin": 0.03, "all methods but RPBE": {"on_each_member's_sign": {"agree": 3, "disagree": 0}, "on_each_pair's_order": {"agree": 3, "disagree": 0}}, "all methods": {"on_each_member's_sign": {"agree": 3, "disagree": 0}, "on_each_pair's_order": {"agree": 3, "disagree": 0}}, "HSE06-D3(BJ) against r²SCAN+rVV10": {"on_each_member's_sign": {"agree": 3, "disagree": 0}, "on_each_pair's_order": {"agree": 3, "disagree": 0}, "mean_difference": 0.15, "mean_absolute_difference_as_percent_of_the_mean_size": 14.7, "mean_absolute_difference_in_changes_between_members_as_percent_of_their_mean_size": 18.9}, "rev-vdW-DF2 against r²SCAN+rVV10": {"on_each_member's_sign": {"agree": 3, "disagree": 0}, "on_each_pair's_order": {"agree": 3, "disagree": 0}, "mean_difference": 0.163, "mean_absolute_difference_as_percent_of_the_mean_size": 16.0, "mean_absolute_difference_in_changes_between_members_as_percent_of_their_mean_size": 7.5}, "RPBE against r²SCAN+rVV10": {"on_each_member's_sign": {"agree": 3, "disagree": 0}, "on_each_pair's_order": {"agree": 3, "disagree": 0}, "mean_difference": 0.55, "mean_absolute_difference_as_percent_of_the_mean_size": 53.9, "mean_absolute_difference_in_changes_between_members_as_percent_of_their_mean_size": 13.2}}}]}